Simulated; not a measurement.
{"formula": "Cu2CdGeTe3S", "space_group": "Cm", "property": "point defect", "of": {"defect": "N on S's site"}, "method": {"name": "r²SCAN+rVV10 supercell at one k-point, searched from several starting structures in PBEsol, corrected for its size, and set against HSE06's band edges", "program": "VASP 6.6.1, with our DFT code for the band edges and the permittivity, and pydefect 0.10.1 for the correction", "known_error": "Twenty-four acceptors' levels were 0.26 eV from measured ones on average, and mostly too deep; formation energies were 0.5 eV off for Schottky and Frenkel pairs, nearly all in halides, and a like calculation of neutral oxygen vacancies was 0.8 eV off."}, "notes": ["N₂ is taken as no richer than at 1000 K and 1 bar, and all else is at 0 K.", "Only the nearest neighbours are listed, so longer bonds may be left out.", "The remaining notes are on the crystal's structure and ground state.", "The ground state's two gaps alone don't show whether spin–orbit coupling has inverted the bands.", "r²SCAN+rVV10 puts Cu's and Ag's filled d levels too high, so such a compound's gap is typically 0.6 to 1.1 eV too narrow, and can close."], "caution": "Some of these results are doubtful; see the notes after them.", "structure": {"cell": {"a": 8.445, "b": 8.477, "c": 7.086, "beta": 125.56}, "sites": [["Cu", "4b", 0, 0.2242, 0], ["Cd", "2a", 0.4713, 0, 0.4572], ["Ge", "2a", 0.0076, 0, 0.4664], ["Te", "2a", 0.6253, 0, 0.1921], ["Te", "4b", 0.1309, 0.2377, 0.7524], ["S", "2a", 0.0962, 0, 0.2144]], "relaxed_in": "r²SCAN+rVV10", "starting_structure": "a calculated one from the Open Quantum Materials Database"}, "values": {"host_band_gap_eV": 0.76, "stable_charges": [0, -1], "transition_levels": [{"charges": "0/-1", "above_valence_band_eV": 0.03, "below_conduction_band_eV": 0.73, "kind": "shallow acceptor"}], "formation_energy_with_fermi_level_at_valence_band_top_eV": {"0": 2.68, "-1": 2.71}, "formation_energy_with_fermi_level_in_mid_gap_eV": 2.33, "growth_for_these_energies": {"favours_the_defect": "most", "chemical_potentials_from_elements_at_0_K_eV": {"N": -1.03, "S": -0.77}, "in_equilibrium_with": ["the phases into which the crystal would decompose, in its place", "elemental Ge", "N₂ gas at 1000 K and 1 bar", "solid GeTe from Alexandria", "solid Cu₅Ge₂S₇ (structure by analogy)", "solid Cu₃GeTe₄ (structure by analogy)"]}}, "ground_state": {"method": "r²SCAN+rVV10", "program": "our DFT code", "energy_above_hull_meV_per_atom": 34, "magnetic_order": "none"}, "notes_on_the_results": {"notes": ["Charges from +1 to −1 were calculated, in a supercell of 48 atoms whose images lie 11.0 Å apart. There, at one mean-value k-point, away from Γ, VASP relaxed ten defect structures with PBEsol, and then, with r²SCAN+rVV10, the best at each charge that the defect held. A relaxation stops, often at its first step in the second functional, once it is predicted to gain under 4 meV more in the first or 8 meV in the second, and that gain is counted. One that runs out of steps may have up to 50 meV left. The size correction (after Kumagai and Oba) uses a static permittivity of 12.4 to 13.9 by axis, from our DFT code's perturbation theory with r²SCAN. That functional gives this crystal a direct gap of only 0.28 eV, so the permittivity is a rough one, from a coarse k-mesh that avoids the points of high symmetry.", "Aligned by the mean electrostatic potential, HSE06's valence-band top lies 0.43 eV below r²SCAN+rVV10's, and its conduction-band bottom 0.12 eV above r²SCAN+rVV10's, whose gap is 0.21 eV with the supercell's settings. These values leave out spin–orbit coupling, which narrows the ground state's gap by 0.08 eV. Unless it is said below, a deep level stays put while those edges move, so its depth changes by that edge's shift.", "The level (0/−1) is shallow: no deeper state of its hole was found by a search that began in PBEsol, and a hydrogen-like model with a calculated band mass of 0.34 free-electron masses binds it by roughly 0.026 eV.", "At a charge of −1, it has 1 Ge at 1.84 Å, 2 Cu at 1.95 Å and 1 Cd at 2.23 Å, where S had 2 Cu at 2.27 Å, 1 Ge at 2.30 Å and 1 Cd at 2.58 Å.", "These energies put the crystal 34 meV per atom above its competing phases of other formulas, so it is taken as level with them, which narrows the chemical potentials' range or fixes them.", "These numbers aren't settled, and are only for information. With the Fermi level at the valence-band top, the formation energy came out at 6.63 eV at a charge of +1."]}, "run_times": {"this_property": ["Our DFT code, r²SCAN single point, 2 runs (8 atoms): 8 s (48 k-points) and 20 s (200 k-points) on 4 vCPUs (AMD EPYC).", "Our DFT code, r²SCAN single point with band energies (8 atoms, 120 k-points, bands at 172 k-points): 15 s on 16 vCPUs (AMD EPYC).", "Our DFT code, r²SCAN single point with band energies, 2 runs (8 atoms): 13 s (120 k-points, bands at 10 k-points) and 16 s (100 k-points, bands at 4 k-points) on 4 vCPUs.", "Our DFT code, HSE06 single point with band energies, 2 runs (8 atoms, 75 k-points): 62 s (bands at 3 k-points) and 2.4 min (bands at 5 k-points) on 16 vCPUs.", "Our DFT code, HSE06 single point (8 atoms, 75 k-points): 70 s on 16 vCPUs (AMD EPYC).", "Our DFT code, r²SCAN DFPT permittivity and Born charges with their ground state (8 atoms, 45 k-points): 10 min on 4 vCPUs (Intel Xeon 6975P-C).", "Our DFT code, r²SCAN DFPT Γ-point phonons with their ground state (8 atoms, 45 k-points): 47 min on 4 vCPUs (Intel Xeon 6975P-C).", "pydefect, finite-size charge corrections, 9 runs: 2 to 3 s each on 4 vCPUs (AMD EPYC), summing to 20 s.", "Its runs, timed or not, include those on the perfect crystal, and any on an element, but not those behind its hull of competing phases."]}}